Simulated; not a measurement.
{"formula": "RbCuSbCl6", "space_group": "P1", "property": "band gap", "method": {"name": "HSE06, without phonons or spin–orbit coupling, but for the values that name the coupling", "program": "dft", "known_error": "In our tests on 44 magnetic insulators of 3d metals, HSE06 missed the measured gap, mostly an edge of absorption, by 0.7 eV on average, and was usually too wide."}, "notes": ["Whether the gap is direct is judged in the zone of the magnetic cell, which is twice as large as the crystal's primitive cell and folds its bands.", "Excitations within a partly filled d shell can absorb light far below this gap.", "That is with the moments along c, and is only an estimate, since a magnet's band edges may be other states in the two methods.", "The remaining notes are on the crystal's structure and ground state.", "r²SCAN binds monovalent Cu in halides too weakly against divalent Cu and the metal, by 0.3 to 0.5 eV for each Cu atom in our tests against measurement. So it makes the real CuCl, CuBr and CuI unstable, and halides with less Cu too stable.", "r²SCAN+rVV10 can choose the wrong magnetic order, or give one to a crystal that really has none."], "caution": "The crystal's structure or ground state is in some doubt; see the notes after the results.", "structure": {"cell": {"a": 6.516, "b": 7.234, "c": 5.8, "alpha": 91.01, "beta": 89.75, "gamma": 119.39}, "sites": [["Rb", "1a", 0, 0, 0], ["Cu", "1a", 0.6587, 0.3301, 0.6574], ["Sb", "1a", 0.3373, 0.6705, 0.6289], ["Cl", "1a", 0.0075, 0.7127, 0.4589], ["Cl", "1a", -0.0023, 0.4221, 0.8847], ["Cl", "1a", 0.4311, 0.9198, 0.9519], ["Cl", "1a", 0.3379, 0.2669, 0.4557], ["Cl", "1a", 0.5678, 0.521, 0.9182], ["Cl", "1a", 0.7123, 0.0817, 0.4586]], "relaxed_in": "r²SCAN+rVV10", "starting_structure": "a calculated one from the Alexandria database"}, "values": {"band_gap_eV": 2.62, "gap_type": "indirect", "least_direct_gap_eV": 2.66, "band_gap_with_spin_orbit_eV": 2.61, "sizes_of_the_largest_moments_within_atomic_spheres_μB": {"Cu": 0.65}}, "ground_state": {"method": "r²SCAN+rVV10", "program": "dft", "energy_above_hull_meV_per_atom": 56, "band_gap_eV": 1.23, "band_gap_with_spin_orbit_eV": 1.22, "magnetic_order": "antiferromagnetic"}, "notes_on_the_results": {"notes": ["The gap with spin–orbit coupling is HSE06's, less the 0.01 eV that the coupling takes from the gap in r²SCAN+rVV10 on this structure.", "The remaining notes are on the crystal's structure and ground state.", "The crystal's relaxation moved far from the starting structure."]}, "run_times": {"this_property": ["HSE06 single point with band energies (18 atoms, 18 k-points, bands at 8 k-points, spin-polarised): 57 s on 16 vCPUs (AMD EPYC)."]}}